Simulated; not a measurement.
{"formula": "C12H8CdN2O5", "space_group": "P-1", "property": "band gap under pressure", "method": {"name": "r²SCAN+rVV10, from cells of slightly less and more volume with the shape and atoms relaxed, at 0 K", "program": "dft", "known_error": "In our tests of r²SCAN on nine mostly stiff crystals without moments, the gap's dE/d ln V was on average 1.0 eV from the measured one and its dE/dP 7 meV per GPa, though a soft crystal's error per GPa can be many times that."}, "notes": ["The remaining notes are on the crystal's structure and ground state.", "The gap in r²SCAN+rVV10 is typically 20 to 30% too narrow, by our tests."], "values": {"gap_slope_with_pressure_meV_per_GPa": -80.4, "gap_slope_with_log_volume_eV": 2.16, "least_direct_gap_slope_with_log_volume_eV": 2.19, "hydrostatic_bulk_modulus_GPa": 26.9}, "structure": {"cell": {"a": 6.651, "b": 9.28, "c": 9.384, "alpha": 105.09, "beta": 92.57, "gamma": 101.57}, "sites": [["N", "2i", 0.2307, 0.2056, 0.345], ["N", "2i", 0.243, 0.9587, 0.1183], ["H", "2i", 0.1223, 0.3969, 0.7941], ["H", "2i", 0.2072, 0.2954, 0.566], ["H", "2i", 0.2253, 0.5614, 0.5443], ["H", "2i", 0.2391, 0.7284, 0.0412], ["H", "2i", 0.2412, 0.2062, 0.9119], ["H", "2i", 0.2578, 0.7301, 0.7794], ["H", "2i", 0.297, 0.3945, 0.0826], ["H", "2i", 0.3548, 0.3978, 0.808], ["Cd", "2i", 0.2415, 0.9687, 0.3723], ["C", "2i", 0.2238, 0.3224, 0.4612], ["C", "2i", 0.2351, 0.4691, 0.4485], ["C", "2i", 0.242, 0.833, 0.0096], ["C", "2i", 0.2446, 0.1004, 0.9396], ["C", "2i", 0.2464, 0.0917, 0.0854], ["C", "2i", 0.2517, 0.2283, 0.2104], ["C", "2i", 0.2514, 0.8342, 0.8626], ["C", "2i", 0.252, 0.9709, 0.8274], ["C", "2i", 0.2604, 0.981, 0.6714], ["C", "2i", 0.2638, 0.4951, 0.3107], ["C", "2i", 0.2748, 0.3739, 0.19], ["C", "2i", 0.2871, 0.6539, 0.2947], ["O", "2i", 0.1425, 0.0518, 0.6233], ["O", "2i", 0.1307, 0.7129, 0.3188], ["O", "2i", 0.2521, 0.4524, 0.8529], ["O", "2i", 0.384, 0.9162, 0.5933], ["O", "2i", 0.4545, 0.7182, 0.2624]], "relaxed_in": "r²SCAN+rVV10", "starting_structure": "a measured one from the Crystallography Open Database"}, "ground_state": {"method": "r²SCAN+rVV10", "program": "dft", "energy_above_hull_meV_per_atom": 183, "band_gap_eV": 2.81, "magnetic_order": "none"}, "notes_on_the_results": {"notes": ["With 2% less and more volume (steps of 0.02 in ln V), and the shape and atoms relaxed, the pressure changes by +0.57 and −0.51 GPa, which is a bulk modulus of 26.9 GPa. Each 1% of volume changes a by 0.52%, b by 0.16% and c by 0.12%, and the angles too.", "The r²SCAN+rVV10 gap changes by −42 meV when squeezed and by +44 meV when stretched, so dE/d ln V is 2.16 eV and dE/dP is −80.4 meV per GPa.", "The least direct gap changes by −45 meV when squeezed and by +43 meV when stretched, so its dE/d ln V is 2.19 eV and its dE/dP is −81.4 meV per GPa."]}, "run_times": {"this_property": ["r²SCAN+rVV10 relaxation in a fixed cell, 11 runs (56 atoms, 80 k-points): from 26 s (1 step) to 2.1 min (10 steps) on 16 vCPUs (AMD EPYC), summing to 16 min.", "r²SCAN+rVV10 single point with band energies, 3 runs (56 atoms, 24 k-points, bands at 80 k-points): 26 to 36 s each on 16 vCPUs (AMD EPYC), summing to 92 s.", "Together these used 4.6 vCPU-hours."]}}